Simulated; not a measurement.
{"formula": "TaNi9Ge2", "space_group": "P4/mmm", "property": "relaxed structure and formation energy", "method": {"name": "r²SCAN", "program": "dft", "known_error": "On alloys and other crystals with few anions or none in our tests, it missed measured formation enthalpies by 0.05 eV per atom and volumes by 1.5% on average. Its competing phases and elements may have used any of our builds. Put on one zero, their energies agreed within 0.13 meV per atom in nine of ten, but about one magnetic run in fifty ended in another state."}, "notes": ["A learned potential took the relaxation's first steps, and DFT finished it. No distortion of lower symmetry was looked for, except any that an order of spins or orbitals brings, so the crystal may be unstable against one.", "The values with spin–orbit coupling rest on a further run, with no atom moved. All the others leave it out.", "The hull is built from a list of measured and predicted phases of these elements, in the same method. Most of those were relaxed by a learned potential and then loosely by DFT, which in a few left the potential's cell as it was.", "In our tests the cohesive energies of 22 transition metals missed by 0.4 eV per atom on average, and a compound carries its elements' errors in proportion.", "The states at the Fermi level are averaged over about 0.1 eV.", "A label such as Ni1 counts that element's sites, in the structure's order.", "The formation energy is relative to bcc Ta, ferromagnetic fcc Ni and diamond Ge.", "Our list of phases has no other structure of this formula, so none was compared."], "values": {"formation_energy_eV_per_atom": -0.275, "energy_above_hull_meV_per_atom": 2, "cohesive_energy_eV_per_atom": 5.07, "band_gap_eV": 0.0, "states_at_fermi_level_per_eV_per_atom": 0.31, "unenhanced_sommerfeld_coefficient_mJ_per_K2_per_mol_of_atoms": 0.74, "density_g_per_cm3": 10.41, "volume_Å3_per_atom": 11.36, "magnetic_order": "none", "formation_energy_with_spin_orbit_eV_per_atom": -0.277, "band_gap_with_spin_orbit_eV": 0.0, "states_at_fermi_level_with_spin_orbit_per_eV_per_atom": 0.31, "dimensions_of_bonding": 3, "is_polar": false, "nearest_neighbours_Å": {"Ni–Ge": 2.48, "Ni–Ni": 2.5, "Ta–Ni": 2.53}, "neighbours": {"Ta": "12 Ni (4 at 2.53 and 8 at 2.55 Å) [cuboctahedron]", "Ni1": "4 Ta at 2.53 Å and 8 Ni at 2.55 Å [cuboctahedron]", "Ni2": "4 Ge at 2.48 Å and 8 Ni (4 at 2.50 and 4 at 2.53 Å) [cuboctahedron]", "Ni3": "8 Ni (4 at 2.50 and 4 at 2.51 Å) and 4 Ge at 2.53 Å [cuboctahedron]", "Ni4": "8 Ni (2 at 2.51, 4 at 2.53 and 2 at 2.55 Å), 2 Ge at 2.53 Å and 2 Ta at 2.55 Å [cuboctahedron]", "Ge": "12 Ni (4 at 2.48 and 8 at 2.53 Å) [cuboctahedron]"}, "shortest_distances_of_other_pairs_Å": {"Ge–Ge": 3.43, "Ta–Ta": 3.58, "Ta–Ge": 3.61}, "lowest_mixture_of_other_formulas": [{"formula": "TaNi12Ge3", "space_group": "P4/mmm", "share_of_atoms": 0.889, "formation_energy_eV_per_atom": -0.269, "structure_is_from": "Alexandria"}, {"formula": "TaNi3", "space_group": "I4/mmm", "share_of_atoms": 0.111, "formation_energy_eV_per_atom": -0.341, "structure_is_from": "the Materials Project"}], "energy_above_that_mixture_meV_per_atom": 2}, "structure": {"cell": {"a": 3.578, "c": 10.652}, "sites": [["Ta", "1a", 0, 0, 0], ["Ni", "1c", 0.5, 0.5, 0], ["Ni", "2e", 0, 0.5, 0.5], ["Ni", "2h", 0.5, 0.5, 0.3355], ["Ni", "4i", 0, 0.5, 0.1704], ["Ge", "2g", 0, 0, 0.3388]], "relaxed_in": "r²SCAN", "before_relaxation": {"source": "a calculated one from the Alexandria database", "space_group": "P4/mmm", "cell": {"a": 3.618, "c": 10.793}, "sites": [["Ta", "1a", 0, 0, 0], ["Ni", "1c", 0.5, 0.5, 0], ["Ni", "2e", 0, 0.5, 0.5], ["Ni", "2h", 0.5, 0.5, 0.335], ["Ni", "4i", 0, 0.5, 0.1699], ["Ge", "2g", 0, 0, 0.3391]]}}, "notes_on_the_results": {"notes": ["The relaxed crystal is itself among the listed phases, one from Alexandria.", "No lower state came from starting with parallel or opposed spins."]}, "run_times": {"relaxation_and_ground_state": ["The learned potential PET-OMat, first guess at the structure, which DFT may not use (12 atoms): 7 s on 4 vCPUs (Intel Xeon).", "r²SCAN single point, 9 runs (12 atoms): from 9 s (256 k-points, light settings) to 48 s (256 k-points, spin-polarised, light settings) on 4 vCPUs (AMD EPYC), summing to 3.3 min.", "r²SCAN single point, 2 runs (24 atoms, 128 k-points, spin-polarised, light settings): 20 to 37 s each on 16 vCPUs (AMD EPYC).", "r²SCAN relaxation (12 atoms, 288 k-points, 6 steps): 11 s on 16 vCPUs (AMD EPYC).", "r²SCAN single point with band energies (12 atoms, 324 k-points, bands at 164 k-points): 10 s on 16 vCPUs (AMD EPYC).", "r²SCAN single point with density of states (12 atoms, 128 k-points, 1,024-point k-mesh for the density of states): 21 s on 4 vCPUs (AMD EPYC).", "r²SCAN+SOC single point with density of states (12 atoms, 128 k-points, 1,024-point k-mesh for the density of states): 25 s on 16 vCPUs (AMD EPYC).", "Together these used 43 vCPU-minutes."]}}